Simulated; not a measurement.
{"formula": "Sr2EuOsO6", "space_group": "P2_1/c", "property": "magnetic ordering temperature, exchange couplings and magnons", "method": {"name": "r²SCAN+U (U = 5.4 eV on Eu) linear response, with a classical Monte Carlo", "program": "The DFT code and UppASD 6.0.2", "known_error": "Our tests had too few crystals with such spins to give its error."}, "notes": ["These values belong to the calculated collinear order, which may well not be the real one, and another order would have others.", "The spins are turned slightly, with all the electrons free to relax, and the energy is mapped on E = −Σ J e·e over pairs of unit vectors, so a positive J favours parallel spins.", "The response is on a k-mesh of 48 points, with 412 empty bands and a smearing of 0.05 eV.", "The Curie–Weiss temperature is much rougher than an ordering temperature, and can have the wrong sign where couplings compete.", "With a U the couplings and magnons may still be too strong. Classical spins order too low, which can hide that in the temperature.", "An element's sites are numbered as they come in the structure.", "The values leave out spin–orbit coupling.", "The remaining notes are on the crystal's structure and ground state.", "r²SCAN puts Eu's filled 4f levels too high, which narrows the gap of a compound of divalent Eu or closes it, and its volume can be 5% too small. It also binds trivalent Eu too weakly, by about 0.6 eV for each Eu atom beyond its usual error, in our test against measurement.", "Beside the open 4f shell of trivalent Ce, Eu or Yb, the gap in r²SCAN usually opens at the 4f levels, and was 4 to 8 times too narrow in our tests on five oxides.", "The magnetic orders were compared without spin–orbit coupling, which is strong on Os, and can change which is lowest.", "r²SCAN can choose the wrong magnetic order, or give one to a crystal that really has none."], "caution": "Some of these results are doubtful; see the notes after them.", "values": {"neel_temperature_K": null}, "structure": {"cell": {"a": 5.816, "b": 5.904, "c": 10.05, "beta": 124.8}, "sites": [["Sr", "4e", 0.2609, 0.0414, 0.7505], ["Eu", "2a", 0, 0, 0], ["Os", "2d", 0.5, 0, 0.5], ["O", "4e", 0.1881, 0.0248, 0.2709], ["O", "4e", 0.2731, 0.6919, 0.0418], ["O", "4e", 0.3591, 0.23, 0.0465]], "relaxed_in": "r²SCAN", "starting_structure": "a guess, made by putting other elements into another crystal's structure, and relaxing or resizing it with learned potentials"}, "ground_state": {"method": "r²SCAN", "program": "dft", "energy_above_hull_meV_per_atom": 0, "magnetic_order": "antiferromagnetic"}, "notes_on_the_results": {"notes": ["None of the figures below is given as a value, since its Eu has the moment of the trivalent ion, whose real orbital moment cancels its spin, so that the real crystal may lack the model's spins on Eu.", "In this calculation it is an insulator. Its spins are Eu 6.03 and Os 2.86 μB, with what they induce around them. The moments on O2 (0.12 μB) and O3 (0.11 μB) count as induced, and not as spins.", "The chief couplings in meV, each with the first atom's number of such neighbours and how their spins lie: Eu–Os +2.77 (1 at 4.13 Å, parallel), +0.26 (1 at 4.13 Å, parallel), +2.67 (1 at 4.14 Å, parallel), −1.75 (2 at 4.14 Å, opposed), +1.16 (1 at 4.14 Å, parallel); Os–Os −5.82 (4 at 5.82 Å, half opposed), −3.22 (2 at 5.82 Å, opposed), −5.51 (2 at 5.87 Å, parallel), −3.61 (2 at 5.87 Å, opposed), −5.25 (2 at 5.90 Å, opposed), −0.32 (3 at 8.29 Å, parallel), −0.03 (1 at 8.29 Å, parallel).", "All of one atom's couplings add up to: Eu +10.6, Os +20.2 meV. In such a sum each counts as positive where it favours this order. The model fades them out between 7 and 14 Å, and each sum is of the faded ones, though the chief couplings are given whole. Pairs that the crystal's symmetry relates have different couplings in this order, which no Heisenberg model on a rigid lattice would give. The couplings are therefore averaged, and then add up to: Eu +3.10, Os +19.4 meV. In the model, parallel spins lie 19 meV per spin above this order, with the structure held.", "Cooled in UppASD, the model ends in a spiral or canted state, 1.7 meV per spin below this order. That gain is 23.5% of the cooled state's energy. In that state the Os–Os pairs at 5.82 Å that are parallel in this order have a mean cosine of −0.94, and the Os–Os pairs at 5.82 Å that are opposed in this order have a mean cosine of +0.03. That is for the averaged couplings. With those that were calculated, a small turn lowers this order's energy markedly, so a canted state or another order may lie lower.", "In a classical Monte Carlo (UppASD) the cooled state orders at 46 K, against 94 K in mean field. That state isn't the collinear order that was calculated. Couplings from small turns may not hold so far from the calculated order, so they suggest only that turning some spins would lower it. The Curie–Weiss temperature is −33 K for these classical spins.", "In our tests this response put near neighbours' couplings up to about 4 meV too far in favour of the order that it started from. With couplings as weak as these, that can decide whether the order is stable, and raise its temperature and its magnons' energies and speeds.", "With the same couplings, quantum spins that all had one S would have mean-field and Curie–Weiss temperatures (S + 1)/S times as large as these classical ones. But the model's moments differ in size, and if the real spins do too, no such factor holds.", "The remaining notes are on the crystal's structure and ground state.", "Its Eu has a moment of about 6 μB, which marks it as trivalent, or nearly so. The real trivalent ion has no moment in its ground state, since its orbital moment, which is left out here, cancels its spin. r²SCAN also puts its one empty majority-spin 4f level at or just above the Fermi level, which closes any real gap or makes it far too narrow.", "The ground state's band edges weren't searched for again with spin–orbit coupling, so its gap with that may be too wide."]}, "run_times": {"this_property": ["r²SCAN+U single point (40 atoms, 36 k-points, spin-polarised, light settings): 63 s on 16 vCPUs (Intel Xeon).", "r²SCAN+U single point with exchange couplings (40 atoms, 48 k-points, spin-polarised): 49 min on 32 vCPUs (Intel Xeon).", "UppASD, classical Heisenberg Monte Carlo temperature scan with the model's ground state (8 spins and 680 couplings per cell, supercells of some thousands of spins): 96 s on 16 vCPUs (AMD EPYC).", "Together these used 27 vCPU-hours."]}}